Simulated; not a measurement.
{"formula": "KLiBe2As2", "space_group": "P-3m1", "property": "spin–orbit splittings at the band edges", "method": {"name": "r²SCAN with spin–orbit coupling", "program": "dft", "known_error": "In our tests on 11 semiconductors with no atom heavier than tellurium, r²SCAN's split-off energies were typically 5% under the measured ones (in Carrier and Wei, arXiv:cond-mat/0403409), while its gaps are usually too narrow, and its spin splittings have had only one test against measurement (Sakano et al., arXiv:1205.3005)."}, "notes": ["The bands, and so the gap, were made self-consistent with spin–orbit coupling, with no atom moved.", "The crystal has an inversion, which with time reversal keeps every level twofold, so no band's spins are split.", "Coordinates of k are in the reciprocal axes of the conventional cell.", "The remaining notes are on the crystal's structure and ground state.", "The gap in r²SCAN is typically 20 to 30% too narrow, by our tests."], "structure": {"cell": {"a": 3.821, "c": 8.947}, "sites": [["K", "1a", 0, 0, 0], ["Li", "1b", 0, 0, 0.5], ["Be", "2d", "1/3", "2/3", 0.3023], ["As", "2d", "1/3", "2/3", 0.7094]], "relaxed_in": "r²SCAN", "starting_structure": "a calculated one from the Alexandria database"}, "values": {"r²SCAN_gap_without_the_coupling_eV": 1.61, "r²SCAN_gap_with_the_coupling_eV": 1.52, "valence_top_at": "Γ", "conduction_bottom_at": "near k = (0.46, 0, 0.21)", "valence_spin_splitting_meV": 0, "valence_spin_splitting_coefficient_α_eV_Å": 0, "conduction_spin_splitting_meV": 0, "conduction_spin_splitting_coefficient_α_eV_Å": 0}, "ground_state": {"method": "r²SCAN", "program": "dft", "energy_above_hull_meV_per_atom": 25, "magnetic_order": "none"}, "notes_on_the_results": {"notes": ["Without the coupling, neither edge is a threefold level that lies clear of the other bands, so no split-off energy is given."]}, "run_times": {"this_property": ["r²SCAN+SOC single point with band energies (6 atoms, 72 k-points, with a search for the band edges over many further k-points): 5 s on 16 vCPUs (Intel Xeon)."]}}